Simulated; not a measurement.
{"formula": "C26H24Cl2CoN4O8", "space_group": "P-1", "property": "magnetic ground state among collinear orders", "method": {"name": "r²SCAN+rVV10", "program": "dft", "known_error": "On insulators without a U in our tests, it told rightly whether a magnet has a net moment or is an antiferromagnet in 124 of 135, missed measured ordered moments by 0.4 μB on average, and gave an order to 9 of 22 that really have none. Its competing phases and elements may have used any of our builds. Put on one zero, their energies agreed within 0.13 meV per atom in nine of ten, but about one magnetic run in fifty ended in another state."}, "notes": ["The moments are spins alone, and a site's is that within a sphere whose radius is about 0.4 of its atom's shortest bond.", "A label such as N1 counts that element's sites, in the structure's order.", "Without a U, the gap in r²SCAN+rVV10 of a compound with moments on an open d shell can be several times too narrow."], "caution": "Some of these results are doubtful; see the notes after them.", "values": {"magnetic_order": "ferromagnetic", "kind_of_order_is_decided_in_this_method": false, "net_moment_μB_per_formula_unit": 3.0, "magnetisation_T": 0.053, "site_moments_μB": {"N1": 0.03, "Co": 2.6, "O1": 0.04}}, "structure": {"cell": {"a": 7.601, "b": 9.771, "c": 9.684, "alpha": 77.49, "beta": 85.01, "gamma": 71.04}, "sites": [["N", "2i", 0.0059, 0.783, 0.0859], ["N", "2i", 0.3407, 0.5604, 0.8535], ["H", "2i", 0.0108, 0.6087, 0.7462], ["H", "2i", 0.0442, 0.8159, 0.4886], ["H", "2i", 0.1492, 0.2657, 0.6509], ["H", "2i", 0.2331, 0.8946, 0.8318], ["H", "2i", 0.2509, 0.1755, 0.9981], ["H", "2i", 0.2595, 0.4673, 0.29], ["H", "2i", 0.2604, 0.7235, 0.1789], ["H", "2i", 0.2433, 0.6431, 0.7922], ["H", "2i", 0.3677, 0.8439, 0.9615], ["H", "2i", 0.4155, 0.0639, 0.2246], ["H", "2i", 0.4388, 0.5906, 0.8945], ["H", "2i", 0.3944, 0.8478, 0.6391], ["Co", "1a", 0, 0, 0], ["C", "2i", 0.0081, 0.4985, 0.7942], ["C", "2i", 0.0493, 0.0877, 0.2668], ["C", "2i", 0.0984, 0.1764, 0.4792], ["C", "2i", 0.1401, 0.2576, 0.9343], ["C", "2i", 0.1458, 0.6849, 0.165], ["C", "2i", 0.1439, 0.5434, 0.2267], ["C", "2i", 0.1536, 0.3971, 0.8767], ["C", "2i", 0.1725, 0.1211, 0.3578], ["C", "2i", 0.2048, 0.2234, 0.5566], ["C", "2i", 0.3209, 0.4298, 0.9121], ["C", "2i", 0.3562, 0.1102, 0.3165], ["C", "2i", 0.3846, 0.2175, 0.5096], ["C", "2i", 0.4629, 0.1599, 0.3913], ["O", "2i", 0.1229, 0.0024, 0.1817], ["O", "2i", 0.1235, 0.8476, 0.7229], ["O", "2i", 0.271, 0.9281, 0.9119], ["O", "2i", 0.4358, 0.336, 0.9969], ["Cl", "2i", 0.4851, 0.7153, 0.399]], "relaxed_in": "r²SCAN+rVV10", "starting_structure": "a measured one from the Crystallography Open Database"}, "ground_state": {"method": "r²SCAN+rVV10", "program": "dft", "energy_above_hull_meV_per_atom": 211}, "notes_on_the_results": {"notes": ["Its volume ends 6% smaller than in the measured structure from which it began. The calculation leaves out thermal and zero-point expansion.", "The magnetic order is undecided, since the lowest states are too close to rank with confidence. One of them has opposed spins and no net moment, and the values are for another. The spins lie 7.6 Å or more apart and hardly couple, so they would be paramagnetic at all but the lowest temperatures.", "This is the lowest state found from nine collinear starts. With the full k-points, and relaxed only where that promised a gain, the best other state, in which the share of Co–Co pairs that are opposed is none at 7.60 Å, none at 9.68 Å and all at 9.77 Å, lies within 0.1 meV per Co of it.", "Other spin states of Co were relaxed from the one that is given, of a net 3 μB per Co, with any net moment held. They kept its symmetry, so another distortion could lower them. The state of 1 μB lies 10 meV per Co higher. Holding a net 5 μB per Co in place of 3 costs 2.6 eV with no atom moved, so that wasn't relaxed."]}}